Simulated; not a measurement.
{"material": "Hf0.5Zr0.5O2 with W on 6.25% of the cation sites and compensating vacancies on 3.12% of the cation sites, stress-free", "series": ["Fluorite oxides with 2 W on cation sites and 1 cation vacancy, in a cell of 32 formula units, stress-free: the host changes", "Hf0.5Zr0.5O2 with 2n W on cation sites and n cation vacancies, in a cell of 32 formula units, stress-free: the number n changes"], "method": "Plane-wave PAW DFT in our DFT code, with static nuclei, in a neutral periodic cell of 32 formula units, Zr15Hf14W2O64. Structures were searched with the learned potential PET-MAD, which also proposed the steps, and relaxed on r²SCAN+rVV10's forces at the k-point (¼, ¼, ¼). Values in r²SCAN, PBEsol and LDA are each relaxed again in that functional, on its own lattice, and HSE06's are single points on the r²SCAN+rVV10 structures. Energies, gaps and charges are taken on four k-points that include Γ, after a search for lower electronic states, which also tries spin in the main method, and in the others if the gap is narrow. A gap is between the last filled and the first empty level there, a defect's included. The smooth cutoff is centred at 570 eV, or 510 eV in HSE06. The cell's edges are free and its angles held. The polar phase's long axis is a, its polar and spacer layers alternate along b, and its polar axis is c. Space groups are those of the pure oxides. The starting state was tested for a plateau by relaxing its atoms further, towards 0.001 eV/Å, and then its cell if they moved, and any fall of over 0.5 meV per formula unit was kept. The reversed states and any minimum on a route weren't tested so. The cations are in one fixed quasi-random arrangement. Coordinations are Hoppe's effective ones, with their weighted bond lengths. The dopants' and vacancies' sites aren't searched again in the reversed state, so it can differ in energy. Uniform reversal is a climbing elastic band on which the rows of anions along c are held in step, as is the ions' net shift along a and b. The atoms are otherwise free. A barrier is its top over the starting state. That top wasn't tested for a second unstable direction, so a lower way may lie beside it. The polarisation is half the charge that a reversal moves along c, by Berry phases. Those phases, and the images' and the reversed state's energies, are at (¼, ¼, ¼). The steepest slope is the field along c at which the band's own path would run downhill throughout. Nothing is relaxed in a field, so it only estimates the intrinsic coercive field. Real films switch by nuclei and moving walls, at lower fields. The free path holds no atoms, and its barrier depends on the cell's size. It was searched with PET-MAD, on which its way between the saddles rests. The other methods have only the saddle that is highest in the main one.", "known_errors": ["The checks against measurements give mean differences, for r²SCAN+rVV10 unless another method is named. Our marks were set beforehand. A value's is in brackets, and changes between compositions or stresses have to be within 50% of their size, with 80% going the right way.", "The polarisation by the tetragonal route, against spontaneous ones inferred from Y-doped HfO2 films: 12% off on 3 values (mark 20%). This met our marks.", "That polarisation, against √3 times the remanent one of (111) HfO2 films with Ce, Y or Zr: 2.1 times as large on 5 values (mark 20%); the changes are 46% off; 2 of 2 go the right way. This missed our marks. A remanent value counts only the part of a film that is polar and switches.", "The steepest slope of a uniform reversal's energy against its polarisation, on the route where it's least, against the coercive fields along c of (111) HfO2 films with Ce, Y or Zr: 7.7 times as large on 5 values (mark 50%). This missed our marks. Films switch by nuclei and moving walls.", "Barriers have no measured values. Other dopants weren't checked, nor the effects of vacancies or strain.", "VASP's r²SCAN+rVV10 differs by 4% on 22 barriers (of 74 meV per formula unit on average).", "In undoped crystals, on 24 barriers (of 106 meV per formula unit on average), the differences from the RPA are 5% for r²SCAN+rVV10, 7% for r²SCAN, 5% for PBEsol, 9% for LDA and 12% for HSE06.", "The free path is searched twice, the second time harder, and the lower sound one is kept. ", "Our DFT code warns that the Berry phases' mesh is coarse, but 2×2×4 k-points changed 15 polarisations by 0.3% at most.", "Another quasi-random arrangement of the dopants changed 48 uniform barriers by 11% on average, and 37 meV per formula unit at most."], "starting_state": {"r²SCAN+rVV10": {"a_b_c_A": [5.254, 5.018, 5.051], "volume_per_cation_site_A3": 33.29, "by_element": {"W": {"coordination": 5.7, "bond_A": 1.934, "bader_charge_e": 3.13}, "Hf": {"coordination": 6.7, "bond_A": 2.129, "bader_charge_e": 2.73}, "Zr": {"coordination": 6.6, "bond_A": 2.139, "bader_charge_e": 2.69}, "O": {"coordination": 3.2, "bond_A": 2.112, "bader_charge_e": -1.32}}, "mean_anion_shifts_from_fluorite_A": {"tetragonal_along_a": 0.364, "polar_along_c": 0.299, "antipolar_along_c": 0.307}}, "gap_eV": {"r²SCAN+rVV10": 2.85, "HSE06": 3.9}}, "uniform_reversal": {"by the tetragonal structure": {"motion": "The threefold oxygens go back through their fluorite sites, and the same layers end polar.", "barrier_meV_per_formula_unit": {"r²SCAN+rVV10": 49.3, "r²SCAN": 46.6, "PBEsol": 47.0, "LDA": 43.5, "HSE06": 43.2}, "polarisation_uC_per_cm2": {"r²SCAN+rVV10": 54.3, "r²SCAN": 51.4, "PBEsol": 54.9, "LDA": 57.6}, "steepest_slope_as_a_field_there_and_back_MV_per_cm": {"r²SCAN+rVV10": [11.9, 11.3], "r²SCAN": [9.3, 10.1], "PBEsol": [12.3, 10.9], "LDA": [14.6, 11.8]}, "reversed_state's_energy_meV_per_formula_unit": {"r²SCAN+rVV10": 2.9, "r²SCAN": 2.8, "PBEsol": 1.8, "LDA": 2.1}, "r²SCAN+rVV10": {"tetragonal_minimum": "a distorted one, in which only 45% of the Hf and Zr that could have eight bonds keep them", "anions'_mean_travel_against_the_cations_A": 0.58, "effective_charge_of_an_anion_over_that_travel_e": -1.95, "images": {"charge_switched_uC_per_cm2": [0.0, 7.0, 14.8, 25.0, 31.1, 38.0, 45.1, 55.5, 65.7, 73.2, 89.0, 100.0, 108.6], "energy_meV_per_formula_unit": [0.0, 8.2, 26.7, 37.5, 35.7, 30.5, 25.2, 34.3, 47.0, 49.4, 39.0, 14.9, 2.9], "largest_force_left_eV_per_A": 0.05}}, "top": {"r²SCAN+rVV10": {"a_b_c_A": [5.221, 5.064, 5.064], "volume_per_cation_site_A3": 33.47, "by_element": {"W": {"coordination": 5.2, "bond_A": 1.899, "bader_charge_e": 3.13}, "Hf": {"coordination": 6.4, "bond_A": 2.127, "bader_charge_e": 2.73}, "Zr": {"coordination": 6.4, "bond_A": 2.136, "bader_charge_e": 2.69}, "O": {"coordination": 3.0, "bond_A": 2.107, "bader_charge_e": -1.33}}, "mean_anion_shifts_from_fluorite_A": {"tetragonal_along_a": 0.308, "polar_along_c": -0.09, "antipolar_along_c": -0.09}}, "gap_eV": {"r²SCAN+rVV10": 3.13, "HSE06": 4.18}}}, "with the layers changing roles": {"motion": "The spacer layers turn polar as the polar ones turn into spacers. Halfway is the Pbcn structure, or the tetragonal one where the antipolar shift vanishes.", "barrier_meV_per_formula_unit": {"r²SCAN+rVV10": 87.8, "r²SCAN": 60.4, "PBEsol": 87.0, "HSE06": 45.3}, "HSE06_along_the_band": {"about": "The r²SCAN+rVV10 top is image 8, where the start is 0. HSE06 was run on each inner image whose r²SCAN+rVV10 energy over the start is positive and exceeds 80% of HSE06's at that top, and its highest counts as its top. Its own path wasn't relaxed.", "energy_by_image_meV_per_formula_unit": {"3": 39.4, "4": 33.6, "5": 17.2, "6": 4.6, "7": 19.1, "8": 41.5, "9": 45.3, "10": 30.1}}, "another_way": "In r²SCAN+rVV10 this band keeps an antipolar shift halfway, as the Pbcn structure does. A second band to the same state, begun by the tetragonal structure, has a barrier of 65.6 meV per formula unit. So this route's other values aren't for the lowest way to that state.", "polarisation_uC_per_cm2": {"r²SCAN+rVV10": 56.2, "r²SCAN": 53.2, "PBEsol": 56.7, "LDA": 59.6}, "steepest_slope_as_a_field_there_and_back_MV_per_cm": {"r²SCAN+rVV10": [13.5, 13.3], "r²SCAN": [12.5, 9.4], "PBEsol": [13.4, 13.2]}, "reversed_state's_energy_meV_per_formula_unit": {"r²SCAN+rVV10": 9.9, "r²SCAN": 10.9, "PBEsol": 9.0, "LDA": 8.2}, "no_field": "In LDA the band takes another way, or is too irregular for one.", "antipolar_shift_near_halfway_A": {"r²SCAN+rVV10": 0.4, "r²SCAN": 0.4, "PBEsol": 0.4, "LDA": 0.0}, "r²SCAN+rVV10": {"anions'_mean_travel_against_the_cations_A": 0.594, "effective_charge_of_an_anion_over_that_travel_e": -1.97, "images": {"charge_switched_uC_per_cm2": [0.0, 11.0, 23.5, 35.3, 45.9, 53.1, 58.2, 62.9, 71.3, 80.1, 91.4, 102.7, 112.4], "energy_meV_per_formula_unit": [0.0, 13.5, 45.8, 75.1, 85.0, 80.6, 76.1, 81.0, 87.9, 78.2, 49.0, 22.3, 9.9], "largest_force_left_eV_per_A": 0.06}}, "top": {"r²SCAN+rVV10": {"a_b_c_A": [5.53, 5.007, 5.127], "volume_per_cation_site_A3": 35.49, "by_element": {"W": {"coordination": 5.3, "bond_A": 1.899, "bader_charge_e": 3.15}, "Hf": {"coordination": 5.6, "bond_A": 2.076, "bader_charge_e": 2.73}, "Zr": {"coordination": 5.7, "bond_A": 2.097, "bader_charge_e": 2.69}, "O": {"coordination": 2.7, "bond_A": 2.066, "bader_charge_e": -1.33}}, "mean_anion_shifts_from_fluorite_A": {"tetragonal_along_a": 0.494, "polar_along_c": -0.084, "antipolar_along_c": 0.322}}, "gap_eV": {"r²SCAN+rVV10": 3.07, "HSE06": 4.13}}}, "across the cation planes": {"motion": "The threefold oxygens go on through a plane of cations, by the Pbcm structure. That moves charge the opposite way to the other two routes.", "barrier_meV_per_formula_unit": {"r²SCAN+rVV10": 143.6, "r²SCAN": 155.3, "PBEsol": 143.9, "LDA": 140.6, "HSE06": 169.4}, "polarisation_uC_per_cm2": {"r²SCAN+rVV10": 67.2, "r²SCAN": 69.3, "PBEsol": 66.9, "LDA": 66.3}, "steepest_slope_as_a_field_there_and_back_MV_per_cm": {"r²SCAN+rVV10": [16.6, 20.9], "r²SCAN": [17.3, 22.4], "PBEsol": [17.3, 21.2], "LDA": [17.9, 21.0]}, "reversed_state's_energy_meV_per_formula_unit": {"r²SCAN+rVV10": 3.6, "r²SCAN": 3.4, "PBEsol": 2.8, "LDA": 3.1}, "r²SCAN+rVV10": {"anions'_mean_travel_against_the_cations_A": 0.682, "effective_charge_of_an_anion_over_that_travel_e": -2.05, "images": {"charge_switched_uC_per_cm2": [0.0, 8.5, 20.0, 34.6, 51.7, 70.2, 89.8, 105.3, 118.0, 127.4, 134.5], "energy_meV_per_formula_unit": [0.0, 10.0, 44.0, 91.8, 129.1, 143.5, 125.4, 91.5, 42.9, 11.5, 3.6], "largest_force_left_eV_per_A": 0.04}}, "top": {"r²SCAN+rVV10": {"a_b_c_A": [5.265, 4.975, 4.98], "volume_per_cation_site_A3": 32.61, "by_element": {"W": {"coordination": 5.7, "bond_A": 1.938, "bader_charge_e": 3.12}, "Hf": {"coordination": 6.1, "bond_A": 2.109, "bader_charge_e": 2.72}, "Zr": {"coordination": 6.4, "bond_A": 2.134, "bader_charge_e": 2.68}, "O": {"coordination": 3.0, "bond_A": 2.093, "bader_charge_e": -1.32}}, "mean_anion_shifts_from_fluorite_A": {"tetragonal_along_a": 0.37, "polar_along_c": 0.651, "antipolar_along_c": 0.647}}, "gap_eV": {"r²SCAN+rVV10": 2.77, "HSE06": 3.86}}}}, "easiest_uniform_route": {"r²SCAN+rVV10": "by the tetragonal structure", "r²SCAN": "by the tetragonal structure", "PBEsol": "by the tetragonal structure", "HSE06": "by the tetragonal structure", "note": "r²SCAN+rVV10 counts the second band with the layers changing roles. The other methods have only the first bands."}, "lowest_free_path_found": {"search": "PET-MAD relaxed 14 paths, towards 3 reversed states. The one that was kept, by its r²SCAN+rVV10 top, began as the route by the tetragonal structure, taken as a moving front. It has 3 high summits in PET-MAD, of which r²SCAN+rVV10 refined 2. No path began from the second, lower band with the layers changing roles, which might have led to a lower one.", "barrier_meV_per_formula_unit": {"r²SCAN+rVV10": 33.1, "r²SCAN": 31.9, "PBEsol": 31.2, "LDA": 27.1, "HSE06": 27.9}, "r²SCAN+rVV10": {"barrier_eV_per_cell": 1.06, "barrier_over_the_lowest_uniform_one": 0.67, "rows_of_oxygen_at_the_top": {"under a fifth of the way": 0, "on their way": 7, "over four fifths of the way": 1}}, "top": {"r²SCAN+rVV10": {"a_b_c_A": [5.208, 5.059, 5.067], "volume_per_cation_site_A3": 33.37, "by_element": {"W": {"coordination": 5.5, "bond_A": 1.915, "bader_charge_e": 3.12}, "Hf": {"coordination": 6.5, "bond_A": 2.126, "bader_charge_e": 2.74}, "Zr": {"coordination": 6.5, "bond_A": 2.142, "bader_charge_e": 2.69}, "O": {"coordination": 3.1, "bond_A": 2.11, "bader_charge_e": -1.33}}, "mean_anion_shifts_from_fluorite_A": {"tetragonal_along_a": 0.293, "polar_along_c": -0.093, "antipolar_along_c": -0.081}}, "gap_eV": {"r²SCAN+rVV10": 3.26, "HSE06": 4.33}}}, "changes": {"from": "Hf0.5Zr0.5O2, stress-free", "the barrier to uniform reversal by the tetragonal structure, in meV per formula unit": {"r²SCAN+rVV10": -12.9, "r²SCAN": -14.5, "PBEsol": -12.2, "LDA": -13.4, "HSE06": -16.2, "methods_agree_on_the_sign": "yes"}, "the barrier to uniform reversal with the layers changing roles, in meV per formula unit": {"r²SCAN+rVV10": -10.5, "r²SCAN": -9.7, "PBEsol": -10.3, "HSE06": -9.0, "methods_agree_on_the_sign": "yes among these, but there is no value in LDA"}, "the barrier to uniform reversal across the cation planes, in meV per formula unit": {"r²SCAN+rVV10": -4.6, "r²SCAN": -6.5, "PBEsol": -8.5, "LDA": -7.7, "HSE06": -12.1, "methods_agree_on_the_sign": "yes"}, "the barrier on the lowest free path found, in meV per formula unit": {"methods_agree_on_the_sign": "yes", "note": "The two paths lead to different reversed states, by different routes, which the methods can rank differently."}, "the polarisation that reverses by the tetragonal structure, in μC/cm²": {"r²SCAN+rVV10": 0.5, "r²SCAN": -0.6, "PBEsol": 0.4, "LDA": 0.9, "methods_agree_on_the_sign": "no"}, "the polarisation that reverses across the cation planes, in μC/cm²": {"r²SCAN+rVV10": -0.1, "r²SCAN": 0.8, "PBEsol": -0.1, "LDA": -0.4, "methods_agree_on_the_sign": "no"}}, "r²SCAN+rVV10_structure_at_the_top_by_the_tetragonal_structure": {"cell_A": [[10.443, 0.0, 0.0], [0.0, 10.127, 0.0], [0.0, 0.0, 10.128]], "fractional_positions": {"W": "0.9834 0.9998 0.0226; 0.2502 0.5092 0.2891", "Hf": "0.9888 0.9799 0.5027; 0.9973 0.2478 0.7718; 0.9924 0.5033 0.5252; 0.2437 0.2422 0.5409; 0.2350 0.7521 0.5198; 0.5076 0.2518 0.2874; 0.5046 0.2477 0.7809; 0.4931 0.5016 0.0263; 0.5092 0.4993 0.5352; 0.5029 0.7480 0.2728; 0.7588 0.9957 0.7674; 0.7381 0.2463 0.0280; 0.7561 0.2396 0.5255; 0.7389 0.7367 0.0295", "Zr": "0.0033 0.2431 0.2756; 0.9861 0.5072 0.0379; 0.0103 0.7422 0.7729; 0.2549 0.0094 0.2839; 0.2612 0.9933 0.7712; 0.2414 0.2508 0.0324; 0.2482 0.4936 0.7753; 0.2475 0.7394 0.0210; 0.4856 0.0077 0.0300; 0.4974 0.9990 0.5221; 0.5119 0.7451 0.7708; 0.7524 0.9885 0.2696; 0.7507 0.5015 0.2756; 0.7578 0.4987 0.7777; 0.7480 0.7505 0.5125", "O": "0.1441 0.1196 0.1589; 0.1037 0.1291 0.4168; 0.1528 0.1313 0.6748; 0.0856 0.1101 0.9168; 0.0830 0.3589 0.1331; 0.1773 0.3631 0.3738; 0.0994 0.3699 0.6356; 0.1549 0.3516 0.8806; 0.1629 0.6007 0.1516; 0.1192 0.5949 0.4004; 0.1485 0.6233 0.6495; 0.1024 0.6102 0.9034; 0.0796 0.8745 0.0883; 0.1506 0.8806 0.3869; 0.0933 0.8642 0.6251; 0.1780 0.8395 0.8573; 0.3970 0.1488 0.1486; 0.3560 0.1475 0.3988; 0.4016 0.1329 0.6471; 0.3428 0.1261 0.9005; 0.3249 0.4038 0.1472; 0.4108 0.4151 0.3773; 0.3528 0.3829 0.6395; 0.4008 0.3741 0.9014; 0.4008 0.6475 0.1309; 0.3404 0.6482 0.3707; 0.4012 0.6382 0.6296; 0.3550 0.6252 0.8874; 0.3250 0.8991 0.1222; 0.4058 0.8952 0.3716; 0.3435 0.8885 0.6194; 0.4216 0.8880 0.8762; 0.6449 0.1283 0.1622; 0.6059 0.1265 0.4108; 0.6531 0.1282 0.6606; 0.5958 0.1250 0.9103; 0.5861 0.3732 0.1477; 0.6545 0.3698 0.4042; 0.6022 0.3746 0.6565; 0.6519 0.3727 0.9014; 0.6357 0.6206 0.1562; 0.5949 0.6264 0.4018; 0.6526 0.6229 0.6503; 0.6035 0.6192 0.9037; 0.5900 0.8693 0.1344; 0.6418 0.8695 0.3848; 0.5995 0.8738 0.6358; 0.6732 0.8577 0.8770; 0.9026 0.1211 0.1406; 0.8521 0.1238 0.3877; 0.9050 0.1189 0.6396; 0.8433 0.1363 0.8943; 0.8393 0.3673 0.1517; 0.9135 0.3679 0.4008; 0.8514 0.3676 0.6502; 0.9051 0.3886 0.8934; 0.8750 0.6223 0.1486; 0.8420 0.6034 0.4198; 0.9026 0.6163 0.6591; 0.8553 0.6439 0.8974; 0.8296 0.9028 0.0988; 0.8812 0.8725 0.3827; 0.8496 0.8719 0.6370; 0.9307 0.9084 0.8711"}}, "notes_on_the_results": {"doubts": ["In LDA the band with the layers changing roles settled on another way than in r²SCAN+rVV10, so its top (63.8 meV per formula unit) isn't counted as this route's barrier."]}, "run_times": ["tighter r²SCAN+rVV10 relaxations of the phases in our DFT code, 15 runs (95 atoms): 54 to 1,421 s each on 8 vCPUs (AMD EPYC, Intel Xeon).", "one route's r²SCAN+rVV10 relaxations and elastic bands in our DFT code, with starts and steps from PET-MAD, 5 runs (95 atoms): 928 to 2,311 s each on 8 vCPUs (AMD EPYC, Intel Xeon).", "a search for paths with PET-MAD, and its r²SCAN+rVV10 saddles in our DFT code, 2 runs (95 atoms): 1,537 to 2,756 s each on 16 vCPUs (AMD EPYC, Intel Xeon).", "r²SCAN+rVV10 single points in our DFT code, with a search for lower electronic states and Bader charges (95 atoms): 930 s on 16 vCPUs (AMD EPYC).", "the phases, bands and saddle relaxed again in r²SCAN, in our DFT code, with steps from PET-MAD (95 atoms): 2,039 s on 8 vCPUs (AMD EPYC).", "tighter r²SCAN relaxations of the phases in our DFT code (95 atoms): 269 s on 8 vCPUs (AMD EPYC).", "r²SCAN single points in our DFT code, with a search for lower electronic states (95 atoms): 359 s on 16 vCPUs (AMD EPYC).", "the phases, bands and saddle relaxed again in PBEsol, in our DFT code, with steps from PET-MAD (95 atoms): 1,349 s on 8 vCPUs (AMD EPYC).", "tighter PBEsol relaxations of the phases in our DFT code (95 atoms): 700 s on 8 vCPUs (Intel Xeon).", "PBEsol single points in our DFT code, with a search for lower electronic states (95 atoms): 170 s on 16 vCPUs (AMD EPYC).", "the phases, bands and saddle relaxed again in LDA, in our DFT code, with steps from PET-MAD (95 atoms): 5,571 s on 8 vCPUs (AMD EPYC).", "tighter LDA relaxations of the phases in our DFT code (95 atoms): 145 s on 8 vCPUs (AMD EPYC).", "LDA single points in our DFT code, with a search for lower electronic states (95 atoms): 83 s on 16 vCPUs (AMD EPYC).", "HSE06 single points in our DFT code, with a search for lower electronic states (95 atoms): 110 s on one H200.", "r²SCAN+rVV10 single points in our DFT code, with a search for lower electronic states and Berry phases (95 atoms): 1,309 s on 16 vCPUs (AMD EPYC).", "r²SCAN single points in our DFT code, with a search for lower electronic states and Berry phases (95 atoms): 1,941 s on 16 vCPUs (Intel Xeon).", "PBEsol single points in our DFT code, with a search for lower electronic states and Berry phases (95 atoms): 446 s on 16 vCPUs (Intel Xeon).", "LDA single points in our DFT code, with a search for lower electronic states and Berry phases (95 atoms): 392 s on 16 vCPUs (AMD EPYC).", "r²SCAN+rVV10 single points in our DFT code, with a search for lower electronic states, 3 runs (95 atoms): 178 to 283 s each on 16 vCPUs (AMD EPYC, Intel Xeon).", "HSE06 single points in our DFT code, with a search for lower electronic states (95 atoms): 102 s on one H100."]}